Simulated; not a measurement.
{"formula": "NbOI3", "space_group": "C2", "property": "second-order optical susceptibility", "method": {"name": "r²SCAN perturbation theory to third order, for the electrons at low frequency with the ions held, on the structure from r²SCAN+rVV10", "program": "The DFT code, with our own scripts for the figures over directions", "known_error": "In our tests on CdTe, ZnGeP₂, GaAs and ZnO, whose gaps in r²SCAN are under 1.5 eV, the largest entries were 1.2, 1.2, 1.35 and 3.2 times those measured with infrared light (ZnO's by Zu et al., arXiv:2304.14532), and a smaller entry was far rougher."}, "notes": ["The response has local fields but no excitons, and keeps r²SCAN's own gap, which is about 1.0 eV on its k-mesh, though a mesh can miss the band edges.", "d is half of χ⁽²⁾, in Voigt's notation with x along a, y along b and z normal to both. Symmetry, and Kleinman's at low frequency, gives the entries that aren't listed, and all change sign in the inverted crystal.", "A powder's d is Kurtz and Perry's root mean square over orientations, which ignores phase matching. The largest d is a size, without its sign.", "The values leave out spin–orbit coupling."], "caution": "The crystal's structure or ground state is in some doubt; see the notes after the results.", "values": {"powder_d_pm_per_V": 24.8, "largest_d_with_pump_and_harmonic_polarised_alike_pm_per_V": 33.6, "light_polarised_for_that_d": "along b", "d_pm_per_V": {"d22": 33.6, "d23": 16.8, "d16": 16.6, "d14": -0.32}, "refractive_indices_for_light_polarised": {"along b": 2.47, "at θ = 57° from z and φ = 0° from x": 2.577, "at θ = 33° from z and φ = 180° from x": 2.6}, "miller_ratio_pm_per_V": 0.149}, "structure": {"cell": {"a": 14.592, "b": 3.929, "c": 12.611, "beta": 120.01}, "sites": [["Nb", "4c", 0.1238, 0, 0.1963], ["O", "4c", 0.1176, 0.5421, 0.1869], ["I", "4c", 0.1048, 0.0567, 0.9548], ["I", "4c", 0.1082, 0.0491, 0.3974], ["I", "4c", 0.1671, 0.5501, 0.7093]], "relaxed_in": "r²SCAN+rVV10", "starting_structure": "a calculated one from the Materials Project"}, "ground_state": {"method": "r²SCAN+rVV10", "program": "dft", "energy_above_hull_meV_per_atom": 1, "magnetic_order": "none"}, "notes_on_the_results": {"notes": ["Miller's ratio is the powder's d over the cube of the mean linear susceptibility. The run bounds its own numerical error at 0.09 pm/V in an entry of d.", "The remaining notes are on the crystal's structure and ground state.", "At its size, the gap in r²SCAN+rVV10 is typically 20 to 40% too narrow, by our tests, and can be under half the real one."]}, "run_times": {"this_property": ["r²SCAN DFPT Raman tensors and χ⁽²⁾ with their ground state (10 atoms, 72 k-points, 243-point k-mesh for the density and further k-points of its own for the field's response): 2.4 min on 16 vCPUs (AMD EPYC)."]}}